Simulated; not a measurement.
{"property": "core-level binding energies and their shifts (XPS)", "surface": "bare InP(110)", "species": "What this step leaves on the surface.", "step": "Dissociative adsorption, on bare InP(110): H₂ dissociates at a bond to H", "equation": "H₂ → H* + H*", "notation": "A star marks what is bound to the surface.", "molecules": ["H₂, hydrogen"], "structure_from": "r²SCAN+rVV10 in our DFT code relaxed it, after a search with a learned potential. In that functional the step's energy is -0.28 eV, where a negative one is downhill. That doesn't show that the step occurs, and the product may have lower forms.", "series": ["Core levels after a step on several surfaces: H₂ dissociates at a bond to H, changing the surface", "Core levels after a step on bare InP(110): HY dissociates at a bond to H, changing the molecule HY"], "slab": "The slab was cut from the bulk crystal, with 5 atomic layers and a bare, relaxed back. The lowest 2 are held. Here its cell has 30 In, 30 P and 2 H in all, on 1.47 nm², which makes 0.68 of the added species per nm².", "definition": "A binding energy is the energy that takes one electron out of that atom's core shell, with the other electrons relaxed and the nuclei held, as in the main line of an X-ray photoelectron spectrum (XPS). It counts from the clean face's vacuum level, with the substrate's own lines held where they are on the clean face, as spectra are aligned in practice. A measured spectrum counts from the sample's Fermi level, and so lies several eV lower, so it's the distances between the lines here, the substrate's included, that compare with one. A shift is this line less the other, so that a positive one is a higher binding energy. Its initial-state part is the change in the depth of the shell's Kohn–Sham level without a hole, and its final-state part is the rest, which is negative where the hole is better screened. Satellites, multiplets and vibrations are left out.", "method": "Plane-wave PAW DFT in VASP 6.6.1, in r²SCAN, HSE06 and PBEsol, all on that one structure, with a cutoff of 450 eV, real-space projectors, Gaussian smearing of 0.05 eV, a shifted 2×2 mesh, and the Coulomb kernel cut off across the vacuum. The PAW files are In_d, P_GW and H. Each energy is the difference of two self-consistent total energies, with and without the hole (ΔSCF). The hole is spherical and has no spin, and the rest of the core is frozen. The runs have no spin. The electron leaves the slab. Our own classical correction turns the thin slab, with a hole in every cell, into a thick solid with one hole. It treats the hole as a charge in a layered dielectric (after Komsa and Pasquarello, Phys. Rev. Lett. 110, 095505, 2013), whose permittivity is the slab's own answer to a field in r²SCAN. With a hole the bands' fillings are held, with few or no empty bands, so VASP's warnings of too few bands and of their order are expected. The energy is minimised until a step gains under 3 meV, or for at most 16 steps (twice, if those still gain over 30), in PBEsol from the ground state's orbitals, and then in each other functional from the last one's. That aims at the state which grows out of the ground state, though where the hole pulls an empty level down, electrons can drift into it. HSE06 took one point of that mesh, plus r²SCAN's change from there to the whole mesh. Charges are Bader's, from critic2, and count the hole's own. They're only a rough guide to a shift, since a hole makes its atom's basin swell, and the border between two atoms of one element moves easily. So a species' gain of Bader electrons overstates what the hole draws from the slab, most of all where its atom is bonded to the surface. A bond here is a distance within about 0.4 Å of the sum of two covalent radii.", "scale": "The calculation gives only differences, so each functional is made to match one measured line of each element, which no shift depends on: In 3d5/2 at 443.9 eV from the Fermi level in indium (as given by the X-Ray Data Booklet), with HSE06 made to match r²SCAN on InMe3 gas instead; P 2p3/2 at 137.04 eV in PH3 gas (our estimate from the 136.87 eV of Perry et al., 1974, on a later calibration). ", "known_errors": "Our lab check was on bare and ended faces of Si, Ge, diamond and SiC, small organic molecules on Si and Ge, and bare III–V faces. r²SCAN missed 31 measured shifts between two lines of one element in one sample by 0.12 eV on average, or 25% of their mean size (HSE06 by 0.12 eV and PBEsol by 0.14 eV), and by 0.6 at most, and had the right sign in 24 of the 25 of 0.2 eV or more. It missed 6 distances between lines of unlike elements by 0.17 eV on average, or 0.06% (HSE06 by 0.16 eV and PBEsol by 0.24 eV), and by 0.3 at most. In a change of those from one species or surface to another it missed by 0.23 eV, or 25% of the changes' mean size. That met our own marks. It had no case like this one, with such a species on this sort of substrate, so these values' errors may be larger. The scale of In is set in a metallic crystal, and carries over to other materials less well. On such scales r²SCAN's binding energies of gases were off from measurements by -0.1 to +0.1 eV for Sn, -1.2 to -0.3 eV for Ti, -1.1 to -0.3 eV for Cr, +0.3 to +0.4 eV for Fe and +0.2 to +0.9 eV for Co (at most 0.3%), and no other element was tested. A distance between such a line and another element's has that error too, and shifts between like compounds should be surer. On the molecules by which we chose the PAW files, r²SCAN's shifts differed on average from those of all-electron PySCF, whose whole core relaxes, by 0.04 eV for In (2%; 3 molecules; 0.08 eV in the final-state part alone) and 0.25 eV for P (7%; 6 molecules; 0.10 eV in the final-state part alone). In tests on a few insulators and semiconductors, a line moved by 0.03 eV on average and 0.16 at most with the holes twice as far apart, at the same coverage (21 holes, in PBEsol); by 0.03 eV on average and 0.10 at most with a thicker slab (9 holes, in PBEsol); by 0.01 eV on average and 0.08 at most with a finer k-mesh (15 holes, in PBEsol); by 0.03 eV on average and 0.13 at most with a cutoff of 600 eV and exact projectors (9 holes, in r²SCAN). Between our thin slabs of one compound, the distance of the substrate's own lines from each other varies by up to about 0.4 eV (0.7 in SrTiO₃). No shift of a surface species from a free molecule was checked against measurements, and such a one also has the error of the face's vacuum level. The lines are for this coverage, and include the field of the species in the other cells. In three PBEsol tests outside metals, a quarter of the coverage moved a line by 0.14 to 0.37 eV, or 14 to 27% of the species' change to the vacuum level. A line also depends on its structure: bonds 0.02 Å shorter moved one molecule's Hf 4f by 0.22 eV.", "substrate": {"about": "Its own lines are of a hole on one atom near the clean slab's middle, which is only 4 Å under its outermost atoms, moved by their initial-state shifts to the mean of that element's atoms there.", "binding_energy_eV": {"In 3d5/2": {"r²SCAN": 449.21, "HSE06": 449.18, "PBEsol": 449.12}, "P 2p3/2": {"r²SCAN": 133.32, "HSE06": 133.34, "PBEsol": 133.51}}, "electronic_permittivity_in_the_slab's_middle_in_r²SCAN": 9.9, "change_of_the_vacuum_level_from_the_clean_face's_in_r²SCAN_eV": -0.03}, "lines": [{"line": "In 3d5/2", "atom": "In1", "which_is": "surface In bonded to H and 3 P", "atoms_like_it_with_itself": 1, "bond_lengths_ang": {"H": [1.73], "P": [2.54, 2.58, 2.66]}, "height_over_the_clean_face's_outermost_heavy_atom_ang": -0.1, "binding_energy_eV": {"r²SCAN": 449.02, "HSE06": 448.97, "PBEsol": 448.97}, "shifts": [{"from": "the substrate's own line", "eV": {"r²SCAN": -0.2, "HSE06": -0.21, "PBEsol": -0.15}, "initial-state_part_in_r²SCAN_eV": -0.49, "final-state_part_in_r²SCAN_eV": 0.29}], "in_r²SCAN": {"bader_charge_without_and_with_the_hole_e": [0.95, 1.15], "correction_for_the_hole's_images_already_included_eV": 1.98}}, {"line": "P 2p3/2", "atom": "P2", "which_is": "surface P bonded to H and 3 In", "atoms_like_it_with_itself": 1, "bond_lengths_ang": {"H": [1.42], "In": [2.54, 2.57, 2.66]}, "height_over_the_clean_face's_outermost_heavy_atom_ang": -0.4, "binding_energy_eV": {"r²SCAN": 134.1, "HSE06": 134.1, "PBEsol": 134.18}, "shifts": [{"from": "the substrate's own line", "eV": {"r²SCAN": 0.77, "HSE06": 0.76, "PBEsol": 0.67}, "initial-state_part_in_r²SCAN_eV": 0.3, "final-state_part_in_r²SCAN_eV": 0.47}], "in_r²SCAN": {"bader_charge_without_and_with_the_hole_e": [-0.17, -0.52], "correction_for_the_hole's_images_already_included_eV": 1.95}}], "agreement_of_the_functionals": {"shifts_whose_sign_they_agree_on": 2, "shifts_whose_sign_they_disagree_on": 0, "their_mean_span": "0.08 eV, or 16% of the shifts' mean size"}, "clean_face's_top_atoms'_binding_energies_in_r²SCAN_eV": ["P bonded to 3 In, 0.0 Å deep: 133.15", "In bonded to 3 P, 0.7 Å deep: 449.51"], "structure": {"about": "In Å, with z along the outward normal. The atoms with lines are numbered, and the rest of the species and the slab's nearest atoms follow.", "cell_ang": [[12.486, 0.0, 0.0], [0.0, 11.772, 0.0], [0.0, 0.0, 21.0]], "atoms": ["In1 0.00 0.00 0.00", "P2 -2.25 1.40 -0.28", "H -2.44 2.29 0.81", "H -0.23 -1.01 1.38", "In -4.55 0.39 -0.59", "P 1.85 1.73 0.12", "In -2.27 3.03 -2.27", "P -0.20 -1.36 -2.18"]}, "run_times": ["the ground state of a slab in VASP, in PBEsol and then r²SCAN, with its answer to a field (62 atoms): 775 s on 16 vCPUs (AMD EPYC).", "the ground state of a slab in VASP, in PBEsol and then r²SCAN and then HSE06 (62 atoms): 1,257 s on 16 vCPUs (AMD EPYC).", "a core hole of a slab in VASP, in PBEsol and then r²SCAN, 2 runs (62 atoms): 357 to 411 s each on 16 vCPUs (Intel Xeon).", "a core hole of a slab in VASP, in PBEsol and then r²SCAN and then HSE06, 2 runs (62 atoms): 880 to 936 s each on 16 vCPUs (AMD EPYC)."]}